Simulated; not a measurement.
{"formula": "MgCd2PuO6", "space_group": "R3", "property": "Bader charges", "method": {"name": "r²SCAN+U (U = 1 eV on Pu), with Bader's analysis of the density", "program": "our DFT code", "known_error": "In our tests on over 100 crystals, our DFT code's and VASP's mean charges of an element differed by 0.01 e in the median, and by about 0.3 e at most, in perchlorates, where our DFT code's match a calculation with all the electrons."}, "notes": ["A Bader charge is not an oxidation state: in a salt it's usually smaller, and in an alloy it also counts how the atoms share the space.", "Our own script averages the atoms' charges, and gives any maximum of the density on a bond between two like atoms of a non-metal or metalloid to those atoms.", "The values leave out spin–orbit coupling.", "The remaining notes are on the crystal's structure and ground state.", "With spin–orbit coupling a gap in r²SCAN+U is usually too narrow, so it needn't be nearer the real one than the gap without.", "r²SCAN+U can choose the wrong magnetic order, or give one to a crystal that really has none."], "caution": "The crystal's structure or ground state is in some doubt; see the notes after the results.", "values": {"mean_charges_e": {"Mg": 1.77, "Cd": 1.32, "Pu": 2.66, "O": -1.18}, "mean_basin_volumes_Å3": {"Mg": 4.7, "Cd": 14.8, "Pu": 13.5, "O": 13.2}}, "structure": {"cell": {"a": 5.531, "c": 14.344}, "sites": [["Mg", "3a", 0, 0, 0], ["Cd", "3a", 0, 0, 0.2237], ["Cd", "3a", 0, 0, 0.7256], ["Pu", "3a", 0, 0, 0.5029], ["O", "9b", 0.0073, 0.6135, 0.7579], ["O", "9b", 0.0146, 0.3974, 0.2582]], "relaxed_in": "r²SCAN+U (U = 1 eV on Pu)", "starting_structure": "a calculated one from the Alexandria database"}, "ground_state": {"method": "r²SCAN+U", "program": "our DFT code", "energy_above_hull_meV_per_atom": 67, "magnetic_order": "ferromagnetic", "kind_of_order_is_decided_in_this_method": false}, "notes_on_the_results": {"notes": ["The remaining notes are on the crystal's structure and ground state.", "The ground state's moments on plutonium are the spins alone, without the orbital moments that spin–orbit coupling brings. The real moments on plutonium, and their order, may be quite different, or they may vanish.", "The magnetic order is undecided, since the lowest states are too close to rank with confidence."]}, "run_times": {"this_property": ["Our DFT code, r²SCAN+U single point with Bader charges (10 atoms, 392 k-points, spin-polarised): 30 s on 16 vCPUs (Intel Xeon)."]}}